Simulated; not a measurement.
{"formula": "BaSrTa2O7", "space_group": "Immm", "property": "surface energy and band edges", "of": {"face": "(0 1 1)", "termination": "half a plane of Sr, with 2 O at 0.79 Å beneath it as cut"}, "method": {"name": "r²SCAN on a slab, with HSE06 for the band edges that are marked so", "program": "dft", "known_error": "In our tests on ten faces, ionisation energies were on average 0.4 eV off in HSE06 and 0.8 in r²SCAN, and up to 1.1 and 1.7 too low (MgO), and seven faces' affinities 0.3 and 0.4 eV off on average, and up to 0.9 and 1.2; the surface energy is untested."}, "notes": ["The band edges are the crystal's own, and leave out the face's states in the gap.", "The cut leaves half of one plane on each side, and a face that ends in a whole plane can have very different values.", "The cut breaks 13.8 Sr–O (2.60 to 3.03 Å), 4.6 Ba–O (2.72 Å) and 4.6 Ta–O (1.98 Å) bonds per nm², for the two new faces together.", "The slab is bare and stoichiometric. A learned potential (PET-OMat) chose its cut and starting positions, from which r²SCAN relaxed it, with its middle held. A reconstruction may have been missed.", "The values leave out spin–orbit coupling.", "The remaining notes are on the crystal's structure and ground state.", "The gap in r²SCAN is typically 20 to 30% too narrow, by our tests."], "caution": "Some of these results are doubtful; see the notes after them.", "values": {"surface_energy_J_per_m2": 1.13, "ionisation_energy_eV": 6.04, "electron_affinity_eV": 3.3, "ionisation_energy_hse06_eV": 6.8, "electron_affinity_hse06_eV": 3.05, "gap_at_face_eV": 1.86, "filled_surface_states_above_valence_top_eV": 0.75, "empty_surface_states_below_conduction_bottom_eV": 0.13, "tensile_surface_stress_averaged_over_directions_N_per_m": 0.3, "outer_atoms_move_out_from_slab_middle_A": {"Sr": -0.07}}, "structure": {"cell": {"a": 3.993, "b": 7.838, "c": 20.294}, "sites": [["Ba", "4i", 0, 0, 0.2378], ["Sr", "2a", 0, 0, 0], ["Sr", "2d", 0.5, 0, 0.5], ["Ta", "8l", 0, 0.2519, 0.3972], ["O", "4h", 0, 0.2129, 0.5], ["O", "4i", 0, 0, 0.3877], ["O", "4j", 0.5, 0, 0.0795], ["O", "8l", 0, 0.2464, 0.0924], ["O", "8l", 0, 0.2964, 0.3072]], "relaxed_in": "r²SCAN", "starting_structure": "a measured one from the Crystallography Open Database", "slab": {"atoms": 132, "thickness_A": 21.9, "surface_cell": {"a": 3.99, "b": 21.75, "gamma": 90.0}}}, "ground_state": {"method": "r²SCAN", "program": "dft", "energy_above_hull_meV_per_atom": 0, "magnetic_order": "none"}, "notes_on_the_results": {"notes": ["Relaxing moves O atoms by up to 2.0 Å, so the values are of a face that has rearranged, and may no longer end as it was cut."]}, "run_times": {"this_property": ["The learned potential PET-OMat, first guess at the structure, which DFT may not use (22 atoms): 8 s on 4 vCPUs (Intel Xeon).", "The learned potential PET-OMat, screening and relaxations of candidate slabs, 5 runs: from 8 s (at most 128 atoms) to 6.5 min (at most 128 atoms, 12 faces) on 16 vCPUs (Intel Xeon), summing to 16 min.", "r²SCAN relaxation in a fixed cell, 6 runs (cell with vacuum): from 25 s (44 atoms, 15 k-points, 6 steps) to 2.8 min (198 atoms, 3 k-points, 9 steps) on 16 vCPUs (AMD EPYC), summing to 8.1 min.", "r²SCAN single point, 8 runs (cell with vacuum): from 20 s (44 atoms, 18 k-points) to 86 s (198 atoms, 3 k-points) on 16 vCPUs (AMD EPYC), summing to 6.0 min.", "r²SCAN single point, 4 runs: from 18 s (22 atoms, 54 k-points) to 41 s (44 atoms, 8 k-points, cell with vacuum) on 4 vCPUs (AMD EPYC), summing to 2.1 min.", "r²SCAN single point with band energies, 3 runs (cell with vacuum): from 64 s (66 atoms, 18 k-points, bands at 26 k-points) to 3.7 min (198 atoms, 3 k-points, bands at 10 k-points) on 16 vCPUs (AMD EPYC), summing to 7.2 min.", "r²SCAN single point with band energies (22 atoms, 36 k-points, bands at 1 k-point): 13 s on 4 vCPUs (AMD EPYC).", "HSE06 single point (22 atoms, 36 k-points): 28 s on 16 vCPUs (AMD EPYC).", "HSE06 single point (44 atoms, 8 k-points, cell with vacuum): 17 min on 16 vCPUs (AMD EPYC).", "HSE06 single point, 2 runs (cell with vacuum): 1.7 h (132 atoms, 2 k-points) and 1.8 h (88 atoms, 4 k-points) on 32 vCPUs.", "Together these used 125 vCPU-hours.", "These runs were for 3 cuts of its faces together."]}}